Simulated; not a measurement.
{"what": "Modifying a surface, as before an etch: added H, on a monolayer of WS₂", "coverage": "12 H atoms in the cell, which is 8.6 per nm², or 3/4 for each (1×1) cell of the unreconstructed face", "series": "The coverage changes, through 2, 4, 8, 12 and 16 in the cell.", "method": "Plane-wave PAW DFT in our DFT code, with a smooth cutoff centred on 570 eV, a Γ-centred 3×3 mesh, a dipole correction, and Gaussian smearing of 0.02 eV, extrapolated to zero. Slabs and gases were relaxed in r²SCAN+rVV10. RPBE, rev-vdW-DF2 and HSE06 are single points on the r²SCAN+rVV10 structures and lattice, and of those only rev-vdW-DF2 has dispersion. The cell keeps the untreated lattice, so a modified layer can be strained. Energies have no zero-point, thermal or spin–orbit terms, and none is a barrier. Each slab's energy had a search for lower electronic states, spin-polarised ones included (a lighter one in HSE06). Each gas is the lowest of a few shapes, in each functional's own lowest spin, which needn't be the measured ground state.", "starting_surface": "W₁₆S₃₂, over 139.3 Å². The sheet has the bulk crystal's lattice, and its lowest plane of atoms is held.", "search": "Basin hopping with short anneals, on the learned potential PET-MAD-S (1.6), which has no spin, tried 10,815 structures, with the added atoms on the surface, in its bonds and beneath it. From the lowest, 200 more were tried on another learned potential. In at least one round the lowest there didn't count, as part of its layer had come off or stood too high. The lowest structures on like materials were also tried here, first on a learned potential. The structure shown was missed by this coverage's own search, and made from the lowest on a material with other elements of the same groups. The surface's own atoms could move, but none was added or lost. A structure didn't count if a molecule had come off (but for a hydride that hydrogen bonds hold), if two like added atoms had bonded, if one lay among the held atoms, or if it stood over 6 Å above the starting top. DFT calculated 12 of them and relaxed 11, with PET-MAD-S choosing the optimiser's steps. 5 others went uncalculated, for want of time. The lowest in this cell needn't be the real surface's form, nor one that it can reach.", "known_errors": "This surface's values haven't been checked against measurements. On elemental metals, r²SCAN+rVV10 overbound 14 measured adatoms by a mean 12% of their bonds (0.41 eV), and RPBE erred by 5%. Against nine measured enthalpies of reactions among main-group gases, the bare electronic energies were off by a mean 2% (0.16 eV) in r²SCAN+rVV10, 8% in RPBE, 5% in rev-vdW-DF2 and 2% in HSE06. Against four of tungsten's fluorides, which also lack spin–orbit coupling, r²SCAN+rVV10 overbound by a mean 7% (0.9 eV). Removal energies haven't been checked against measurements, and aren't etch rates. They can jump by several eV between coverages, with how well the hole heals. Of about 1,600 whose remaining atoms another calculation also reached, a fifth were over 10% lower with the rest in its lowest known form. RPBE's removal energies can be far below the others'. In one test each on Si, TiN and HfO₂, relaxing the slabs in RPBE at its own volume raised them by 1, 5 and 19% (up to 0.65 eV), which closed under a fifth of that difference. A second search, twice as hard and from another seed, ended over 0.05 eV a cell above or below the first in 3 of 78 plain overlayers, and in 33 of 76 rebuilt layers. Those 33 differed by a median 3% of the mean reaction energy (0.04 eV), and four by over 10%. On the same structures and one k-point, VASP differed from our DFT code by a mean 0.7% in both 173 reaction energies (0.01 eV) and 100 removal energies (0.03 eV). Lower structures can still have been missed. A rebuilt layer's shift of levels depends on the structure that its search ended in, which all the methods share. In 76 such layers a second search moved it by a mean 22% (0.24 eV) in r²SCAN+rVV10, and by up to 2 eV, with a change of sign. It moved 78 plain overlayers' shifts by a mean 4%, and seven of those by 0.05 to 0.5 eV.", "lowest_structure_in_r²SCAN+rVV10": "Back bonds broken in the cell: 8. Added atoms that lie beneath a neighbour: 0. DFT also reached a lower structure, which doesn't count, as H₂S had come off it. The lowest that doesn't count lies 1.46 eV a cell below this one (13% of the first reaction's size).", "reaction_energies_eV (negative is downhill)": [{"reaction": "1/2 H₂(g) → H(surface)", "mean_from_the_starting_surface": {"r²SCAN+rVV10": 0.97, "RPBE": 1.06, "rev-vdW-DF2": 0.95, "HSE06": 1.01}, "methods_on_its_sign": "they agree", "mean_from_8_to_12_in_the_cell": {"r²SCAN+rVV10": 0.6, "RPBE": 0.8, "rev-vdW-DF2": 0.6, "HSE06": 0.64}}, {"reaction": "H(g) → H(surface)", "mean_from_the_starting_surface": {"r²SCAN+rVV10": -1.37, "RPBE": -1.23, "rev-vdW-DF2": -1.48, "HSE06": -1.26}, "methods_on_its_sign": "they agree"}], "taking_off_an_atom": {"about": "The energy to take one atom of the surface into the gas, alone or with ligands from within 5 Å. PET-MAD-S ranked up to 12 unlike atoms that have enough within that reach, mostly with only their own and the nearest others, and DFT relaxed what the easiest of those left behind. That had no further search, so each value is an upper bound on its reaction's energy in this cell. A lone atom was taken from a modified site. Bonds and moves are net changes, since a like atom can drop into the hole. Only these products were tried.", "from_this_surface": [{"leaves_as": "H₂S(g)", "its_unpaired_electrons_in_r²SCAN+rVV10": 0, "energy_eV": {"r²SCAN+rVV10": -0.58, "RPBE": -1.45, "rev-vdW-DF2": -0.6, "HSE06": -0.92}, "methods_on_the_sign": "they agree", "bonds_cut": {"W–S": 1, "S–H": 1}, "net_bonds_gained_by_the_rest": {"W–H": -1}, "its_ligands": "It had 2 of its 2 ligands already.", "atoms_tried": 11, "largest_move_of_the_rest_Å": 1.16}], "from_the_starting_surface": [{"leaves_as": "S(g)", "its_unpaired_electrons_in_r²SCAN+rVV10": 2, "energy_eV": {"r²SCAN+rVV10": 6.28, "RPBE": 5.3, "rev-vdW-DF2": 6.19, "HSE06": 6.06}, "methods_on_the_sign": "they agree", "bonds_cut": {"W–S": 3}, "atoms_tried": 1, "largest_move_of_the_rest_Å": 0.06}]}, "the_modified_layer": {"about": "All in r²SCAN+rVV10, as means over each group. For the surface's own atoms, two numbers are the values before and after the modification. Bonds are judged by distance. A back bond joins two of the starting surface's atoms, other than H and terminal groups, and counts as broken once it's 25% longer or another atom has gone into it. ICOHP (more negative for a stronger covalent bond, and not a bond energy) and the bond order ICOBI come from our DFT code's own, still provisional projection, and compare only between bonds of the same elements. Bader's charges are left out where their basins are in doubt. Löwdin's depend on the projection, and show only trends.", "added_atoms": [{"atoms": "5 H, bonded to 1 S", "height_over_those_Å": 0.43, "Bader_charge_e": 0.04, "Löwdin_charge_e": 0.13, "H–S": {"length_Å": 1.372, "range_Å": [1.34, 1.46], "ICOHP_eV": -6.75, "ICOBI": 0.85}}, {"atoms": "4 H, bonded to 2 W", "height_over_those_Å": 0.93, "Bader_charge_e": -0.34, "Löwdin_charge_e": -0.12, "H–W": {"length_Å": 1.833, "range_Å": [1.73, 1.94], "ICOHP_eV": -2.45, "ICOBI": 0.36}}, {"atoms": "2 H, bonded to 3 W", "height_over_those_Å": 0.54, "Bader_charge_e": -0.4, "Löwdin_charge_e": -0.14, "H–W": {"length_Å": 1.947, "range_Å": [1.84, 2.08], "ICOHP_eV": -1.85, "ICOBI": 0.25}}, {"atoms": "1 H, bonded to 2 S", "height_over_those_Å": 0.18, "Bader_charge_e": 0.22, "Löwdin_charge_e": 0.11, "H–S": {"length_Å": 1.612, "range_Å": [1.54, 1.68], "ICOHP_eV": -3.88, "ICOBI": 0.47}}], "lowest_and_highest_added_atom_over_the_starting_top_Å": [-1.26, 1.78], "mean_distance_to_the_nearest_like_added_atom_Å": {"H": 2.07}, "the_surface's_atoms": [{"atoms": "1 S, bonded to 1 H of the added atoms", "rise_Å": 1.3, "Bader_charge_e": [-0.73, -0.28], "change_of_Löwdin_charge_e": -0.07, "back_bonds_an_atom": {"before": 3.0, "kept": 1.0, "broken": 2.0}, "kept_back_bonds": {"to": "W", "length_Å": [2.407, 2.739], "ICOHP_eV": [-3.75, -1.87], "ICOBI": [0.653, 0.486]}}, {"atoms": "3 S, bonded to 2 H of the added atoms", "rise_Å": 1.08, "Bader_charge_e": [-0.73, -0.23], "change_of_Löwdin_charge_e": 0.04, "back_bonds_an_atom": {"before": 3.0, "kept": 1.0, "broken": 2.0}, "kept_back_bonds": {"to": "W", "length_Å": [2.407, 2.674], "ICOHP_eV": [-3.75, -2.27], "ICOBI": [0.654, 0.495]}}, {"atoms": "3 W, bonded to 1 H of the added atoms", "rise_Å": -0.01, "Bader_charge_e": [1.46, 1.37], "change_of_Löwdin_charge_e": -0.02, "back_bonds_an_atom": {"before": 6.0, "kept": 5.0, "broken": 1.0}, "kept_back_bonds": {"to": "S", "length_Å": [2.406, 2.427], "ICOHP_eV": [-3.75, -3.64], "ICOBI": [0.654, 0.642]}}, {"atoms": "4 W, bonded to 2 H of the added atoms", "rise_Å": 0.03, "Bader_charge_e": [1.46, 1.43], "change_of_Löwdin_charge_e": 0.0, "back_bonds_an_atom": {"before": 6.0, "kept": 5.0, "broken": 1.0}, "kept_back_bonds": {"to": "S", "length_Å": [2.406, 2.453], "ICOHP_eV": [-3.75, -3.52], "ICOBI": [0.654, 0.632]}}, {"atoms": "1 W, bonded to 3 H of the added atoms", "rise_Å": 0.14, "Bader_charge_e": [1.46, 1.5], "change_of_Löwdin_charge_e": 0.09, "back_bonds_an_atom": {"before": 6.0, "kept": 5.0, "broken": 1.0}, "kept_back_bonds": {"to": "S", "length_Å": [2.406, 2.54], "ICOHP_eV": [-3.75, -3.04], "ICOBI": [0.654, 0.612]}}], "broken_back_bonds_in_the_cell": 8}, "levels_eV": {"about": "The edges are the highest filled and lowest empty levels on the mesh, from the vacuum over the top face.", "edges": {"r²SCAN+rVV10": {"before": {"whole_slab": [-5.95, -3.98]}, "after": {"whole_slab": [-4.64, -4.39]}}, "HSE06": {"before": {"whole_slab": [-6.12, -3.79]}, "after": {"whole_slab": [-4.81, -4.23]}}}, "rise_of_the_vacuum_level_over_the_held_atoms'_potential": {"r²SCAN+rVV10": -0.37, "RPBE": -0.34, "rev-vdW-DF2": -0.36, "HSE06": -0.37}}, "other_structures": {"others_that_r²SCAN+rVV10_relaxed_to_within_0.01_to_0.2_eV_a_cell": 0, "some_with_other_sites_or_bonds (which needn't be the next lowest)": [{"r²SCAN+rVV10_energy_above_this_one_eV_a_cell": 1.14, "added_atoms": "4 H bonded to 1 S; 4 H bonded to 2 W; 2 H bonded to 1 W; 2 H bonded to 3 W. Broken bonds of the surface's own: 10. New ones: 2."}, {"r²SCAN+rVV10_energy_above_this_one_eV_a_cell": 9.32, "added_atoms": "12 H bonded to 3 W. Broken bonds of the surface's own: 0."}]}, "structure": {"about": "Relaxed in r²SCAN+rVV10, in Cartesian Å, and without its 0 deepest atoms.", "cell": [[12.682, 0.0, 0.0], [-6.341, 10.983, 0.0], [0.0, 0.0, 23.0]], "added": ["H 4.64 4.33 6.91", "H 1.45 9.87 6.90", "H 4.60 8.47 6.65", "H 7.70 3.09 6.52", "H 4.53 6.27 6.43", "H 7.55 0.92 6.41", "H 4.02 8.95 4.63", "H 2.33 8.83 4.62", "H 8.04 1.57 4.53", "H 4.85 6.83 4.49", "H 6.40 3.84 4.39", "H 3.12 10.88 3.87"], "others": ["S 3.48 7.74 6.43", "S 6.61 2.31 6.31", "S 5.43 5.15 6.19", "S 2.17 10.72 6.15", "S 9.50 3.66 5.17", "S 6.35 9.14 5.15", "S -0.12 9.07 5.13", "S -1.61 6.39 5.13", "S -3.19 9.14 5.13", "S 0.00 3.65 5.13", "S 11.12 0.93 5.13", "S 1.58 0.91 5.13", "S 7.89 6.37 5.08", "S 4.71 0.86 5.08", "S 1.54 6.36 5.07", "S 3.14 3.62 5.07", "W 3.27 7.42 3.72", "W 6.43 1.89 3.68", "W 1.52 10.01 3.66", "W 4.84 4.62 3.63", "W -1.59 4.57 3.57", "W -4.76 10.07 3.57", "W -3.18 7.32 3.56", "W 0.01 1.84 3.56", "W -1.60 10.04 3.55", "W -0.04 7.31 3.55", "W 1.57 4.56 3.54", "W 3.16 1.82 3.54", "W 9.51 1.91 3.54", "W 4.83 10.04 3.53", "W 6.31 7.36 3.53", "W 7.95 4.50 3.52", "S 7.93 0.92 2.01", "S 7.93 6.41 2.01", "S 9.51 3.66 2.01", "S 6.34 3.66 2.01", "S 4.76 6.41 2.01", "S -1.58 6.41 2.01", "S 3.17 9.15 2.01", "S 0.00 9.15 2.01", "S 1.59 6.41 2.01", "S -3.17 9.15 2.01", "S 11.10 0.92 2.01", "S 6.34 9.15 2.01", "S 0.00 3.66 2.01", "S 3.17 3.66 2.01", "S 4.76 0.92 2.01", "S 1.59 0.92 2.00"]}, "run_times": ["r²SCAN+rVV10 relaxation of the starting surface in our DFT code, with other functionals' single points (48 atoms): 1,010 s on 16 vCPUs (AMD EPYC 9755).", "r²SCAN+rVV10 relaxations of a gas in our DFT code, with other functionals' single points, 4 runs (1 to 3 atoms): 29 to 671 s each on 8 vCPUs (AMD EPYC).", "relaxations with the treatment undone, on the learned potential PET-MAD-S (1.6): 25 s on 16 vCPUs (AMD EPYC 9755).", "r²SCAN+rVV10 relaxations of the surfaces that products leave behind, in our DFT code, with other functionals' single points, 2 runs (47 to 57 atoms): 1,300 to 7,806 s each on 16 vCPUs (AMD EPYC 9755, Intel Xeon 6975P-C).", "HSE06 single points in our DFT code, from r²SCAN+rVV10's states, 2 runs (47 to 57 atoms): 56 to 101 s each on one H100.", "basin hopping on the learned potential PET-MAD-S (1.6), 2 runs (60 atoms): 4,973 to 5,569 s each on 16 vCPUs (AMD EPYC 9755).", "random changes to structures, with no calculation: 4 s on 4 vCPUs (AMD EPYC 9755).", "relaxations with a learned potential, and not DFT, 2 runs (60 atoms): 1 to 12 s each on one shared H100.", "r²SCAN+rVV10 relaxations of a coverage's candidates in our DFT code, with other functionals' single points, 2 runs (60 atoms): 1,827 to 17,107 s each on 16 vCPUs (AMD EPYC 9755)."]}